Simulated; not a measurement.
{"formula": "Ag5Br6", "space_group": "C2/m", "property": "relaxed structure and formation energy", "method": {"name": "r²SCAN+rVV10", "program": "dft"}, "notes": ["A learned potential took the relaxation's first steps, and DFT finished it. No distortion of lower symmetry was looked for, except any that an order of spins or orbitals brings, so the crystal may be unstable against one.", "The hull is built from a list of measured and predicted phases of these elements, in the same method. Most of those were relaxed by a learned potential and then loosely by DFT, which in a few left the potential's cell as it was.", "In our tests the cohesive energies of 22 transition metals missed by 0.4 eV per atom on average, and a compound carries its elements' errors in proportion.", "The states at the Fermi level are averaged over about 0.1 eV.", "A label such as Ag1 counts that element's sites, in the structure's order.", "The formation energy is relative to fcc Ag and solid Br₂.", "Our list of phases has no other structure of this formula, so none was compared."], "caution": "Some of these results are doubtful; see the notes after them.", "values": {"formation_energy_eV_per_atom": -0.42, "energy_above_hull_meV_per_atom": 0, "cohesive_energy_eV_per_atom": 2.67, "band_gap_eV": 0.0, "states_at_fermi_level_per_eV_per_atom": 0.37, "unenhanced_sommerfeld_coefficient_mJ_per_K2_per_mol_of_atoms": 0.87, "density_g_per_cm3": 6.26, "volume_Å3_per_atom": 24.55, "magnetic_order": "none", "dimensions_of_bonding": 3, "is_polar": false, "nearest_neighbours_Å": {"Ag–Br": 2.75}, "neighbours": {"Ag1": "6 Br (4 at 2.76 and 2 at 2.93 Å) [AgBr₆ octahedron]", "Ag2": "6 Br (2 at 2.78, 2 at 2.79 and 2 at 2.95 Å) [AgBr₆ octahedron]", "Ag3": "6 Br (2 at 2.75, 2 at 2.77 and 2 at 2.95 Å) [AgBr₆ octahedron]", "Br1": "5 Ag (2 at 2.77, 2 at 2.79 and 1 at 2.93 Å)", "Br2": "5 Ag at 2.75 to 2.95 Å"}, "shortest_distances_of_other_pairs_Å": {"Ag–Ag": 3.88}, "lowest_mixture_of_other_formulas": [{"formula": "Ag3Br4", "space_group": "C2/m", "share_of_atoms": 0.636, "formation_energy_eV_per_atom": -0.397, "structure_is_by_analogy": true}, {"formula": "AgBr", "space_group": "Fm-3m", "share_of_atoms": 0.364, "formation_energy_eV_per_atom": -0.436, "structure_is_from": "the Materials Project"}], "energy_above_that_mixture_meV_per_atom": -9}, "structure": {"cell": {"a": 7.075, "b": 11.697, "c": 7.077, "beta": 112.75}, "sites": [["Ag", "2a", 0, 0, 0], ["Ag", "4g", 0, 0.3316, 0], ["Ag", "4h", 0, 0.1689, 0.5], ["Br", "4i", 0.2465, 0, 0.7487], ["Br", "8j", 0.2521, 0.1648, 0.2519]], "relaxed_in": "r²SCAN+rVV10", "before_relaxation": {"source": "a calculated one from the Alexandria database", "space_group": "C2/m", "cell": {"a": 6.977, "b": 12.475, "c": 6.973, "beta": 107.16}, "sites": [["Ag", "2a", 0, 0, 0], ["Ag", "4g", 0, 0.3353, 0], ["Ag", "4h", 0, 0.1652, 0.5], ["Br", "4i", 0.2435, 0, 0.7605], ["Br", "8j", 0.2445, 0.1736, 0.2502]]}}, "notes_on_the_results": {"notes": ["Through their 6 Br, Ag1 and Ag2 each share edges with 10 Ag, and corners with 4 Ag (Ag–Br–Ag 178 to 179°). Through its 6 Br, Ag3 shares edges with 9 Ag, and corners with 6 Ag (Ag–Br–Ag 178 to 179°).", "No lower state came from starting with parallel or opposed spins.", "By the formula's charges, there are holes on its Ag or its anions, which r²SCAN+rVV10 may spread too far. So the real crystal may have moments or a gap, as most other salts with such holes do in our calculations."], "on_the_method": {"known_error": "On compounds with a large volume per atom in our tests, it missed measured formation enthalpies by 0.06 eV per atom and volumes by 1.7% on average. Its competing phases and elements may have used any of our builds. Put on one zero, their energies agreed within 0.13 meV per atom in nine of ten, but about one magnetic run in fifty ended in another state."}}, "run_times": {"relaxation_and_ground_state": ["The learned potential PET-MAD, first guess at the structure, which DFT may not use (11 atoms): 12 s on 4 vCPUs (AMD EPYC).", "r²SCAN+rVV10 single point, 2 runs (11 atoms): 14 s (64 k-points, light settings) and 19 s (36 k-points, spin-polarised) on 4 vCPUs (Intel Xeon).", "r²SCAN+rVV10 single point, 8 runs (11 atoms): from 6 s to 16 s (both of those: 64 k-points, spin-polarised, light settings) on 16 vCPUs, summing to 82 s.", "r²SCAN+rVV10 relaxation (11 atoms, 135 k-points, 10 steps): 26 s on 16 vCPUs (Intel Xeon).", "r²SCAN+rVV10 single point with band energies (11 atoms, 180 k-points, bands at 222 k-points): 23 s on 16 vCPUs (Intel Xeon).", "Together these used 38 vCPU-minutes."]}}